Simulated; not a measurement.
{"formula": "KCrP2SeS6", "space_group": "C2", "property": "band gap", "method": {"name": "HSE06, without phonons or spin–orbit coupling", "program": "dft", "known_error": "In our tests on 44 magnetic insulators of 3d metals, HSE06 missed the measured gap, mostly an edge of absorption, by 0.7 eV on average, and was usually too wide."}, "notes": ["Whether the gap is direct is judged in the zone of the magnetic cell, which is twice as large as the crystal's primitive cell and folds its bands.", "HSE06 can open a false gap in a magnetic chalcogenide, pnictide or intermetallic compound of V, Cr, Fe, Co or Ni that is really a metal, or make a real gap far too wide: in one of our tests three times the measured one.", "Excitations within a partly filled d shell can absorb light far below this gap.", "The remaining notes are on the crystal's structure and ground state.", "r²SCAN+rVV10 can choose the wrong magnetic order, or give one to a crystal that really has none."], "structure": {"cell": {"a": 8.728, "b": 9.534, "c": 6.346, "beta": 97.53}, "sites": [["K", "2a", 0, 0, 0], ["Cr", "2b", 0, 0.3743, 0.5], ["P", "4c", 0.207, 0.7222, 0.5817], ["Se", "2b", 0, 0.8689, 0.5], ["S", "4c", 0.1472, 0.5468, 0.728], ["S", "4c", 0.1544, 0.3455, 0.2141], ["S", "4c", 0.1792, 0.2024, 0.6744]], "relaxed_in": "r²SCAN+rVV10", "starting_structure": "a calculated one from the Open Quantum Materials Database"}, "values": {"band_gap_eV": 3.04, "gap_type": "direct", "least_direct_gap_eV": 3.04}, "ground_state": {"method": "r²SCAN+rVV10", "program": "dft", "energy_above_hull_meV_per_atom": 1, "band_gap_eV": 2.13, "magnetic_order": "antiferromagnetic"}, "run_times": {"this_property": ["HSE06 single point with band energies (22 atoms, 16 k-points, bands at 5 k-points, spin-polarised): 3.9 min on 16 vCPUs (Intel Xeon)."]}}